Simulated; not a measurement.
{"formula": "CsYHgSe3", "space_group": "Cmcm", "property": "the gap in a hybrid whose share of exact exchange follows the crystal's screening", "method": {"name": "a dielectric-dependent hybrid, starting from the crystal as relaxed in r²SCAN+rVV10", "program": "dft", "run_in": "DD-r²SCANH with spin–orbit coupling", "in_general": "DD-r²SCANH is r²SCAN with a share 1/ε∞ of exact exchange at every range. Elements beyond Ni bring spin–orbit coupling, except beside some lanthanides. Zero-point motion, narrowing wide gaps by up to 1 eV, is omitted. Allowing for both, over 39 solids (Riemelmoser et al., 2026, Nat. Commun. 17, 8323) its mean error was 0.1 eV for gaps under 4.5 eV and 0.4 above. HSE06 rivals it only below 2 eV. The DFT code gives the permittivity and the levels, and our own scripts find the band edges among them.", "caveats": ["This hybrid has no fitted number, but its authors chose r²SCAN as its base by agreement with measured band gaps, and this crystal may have been among those compared."]}, "structure": {"cell": {"a": 4.237, "b": 15.836, "c": 11.044}, "sites": [["Cs", "4c", 0, 0.2563, 0.25], ["Y", "4a", 0, 0, 0], ["Hg", "4c", 0, 0.549, 0.25], ["Se", "4c", 0, 0.9401, 0.25], ["Se", "8f", 0, 0.3777, 0.5401]], "relaxed_in": "r²SCAN+rVV10", "starting_structure": "a measured one from the Crystallography Open Database"}, "values": {"band_gap_by_DD-r²SCANH_in_eV": 2.75, "excess_of_the_least_direct_gap_over_the_band_gap_by_DD-r²SCANH_in_eV": 0, "electronic_permittivity_by_r²SCAN": 5.62}, "notes_on_the_results": {"notes": ["The DFT code calculated the crystal as relaxed in r²SCAN+rVV10, with no atom moved, in the dielectric-dependent hybrid DD-r²SCANH, which here is r²SCAN with 17.8% exact exchange at every range.", "That share is the inverse of the electronic permittivity, which by perturbation theory in r²SCAN is 5.62, the mean of the principal values 4.41, 6.03 and 6.42.", "Band gap in DD-r²SCANH, with spin–orbit coupling: 2.75 eV, direct, at Γ. Without the coupling the band gap is 2.85 eV. The change that the coupling makes was found on a coarser k-mesh."]}, "run_times": {"this_calculation": ["r²SCAN DFPT permittivity and Born charges with their ground state (12 atoms, 40 k-points, further k-points of its own for the field's response): 2.2 min on 16 vCPUs (Intel Xeon).", "r²SCAN-based global hybrid single point with band energies, 2 runs (12 atoms, bands at 2 k-points): 48 s (12 k-points) and 2.2 min (24 k-points) on 16 vCPUs.", "r²SCAN+SOC single point with band energies (12 atoms, 20 k-points, with a search for the band edges over many further k-points): 13 s on 16 vCPUs (AMD EPYC).", "r²SCAN-based global hybrid+SOC single point (12 atoms, 12 k-points): 3.1 min on 16 vCPUs (AMD EPYC).", "Together these used 2.3 vCPU-hours."]}}